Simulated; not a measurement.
{"formula": "Ca2CrTaO6", "space_group": "C2/m", "property": "effective masses", "method": {"name": "r²SCAN+U without spin–orbit coupling or phonons, as the bare bands' conductivity masses, averaged over each edge's carriers at 300 K", "program": "The DFT code and BoltzTraP2 26.3.1"}, "notes": ["A carrier's mass is the harmonic mean over directions.", "The distance to the next band is the least at one k-point, among the states within 0.1 eV of the edge.", "The masses are averaged over magnetic domains.", "Spin–orbit coupling on its heavy atoms can change the masses markedly.", "The moments are held in their order, which a real crystal may have lost at 300 K. Another order, even of nearly the same energy, can halve or double a heavy mass.", "These masses can depend strongly on the U, and with the same U two codes differed by a quarter in one of our tests. Real carriers in such a crystal may hop as small polarons, which are left out.", "The remaining notes are on the crystal's structure and ground state.", "In our tests on oxides, the gap in r²SCAN with a U missed measured ones by 0.5 eV on average, and was about as often too wide as too narrow.", "r²SCAN+U can choose the wrong magnetic order, or give one to a crystal that really has none."], "caution": "Some of these results are doubtful; see the notes after them.", "structure": {"cell": {"a": 9.427, "b": 5.482, "c": 5.483, "beta": 125.36}, "sites": [["Ca", "4i", 0.2509, 0, 0.7659], ["Cr", "2a", 0, 0, 0], ["Ta", "2d", 0, 0.5, 0.5], ["O", "4i", 0.2507, 0, 0.3418], ["O", "8j", 0.0496, 0.2497, 0.7992]], "relaxed_in": "r²SCAN+U (U = 1 eV on Cr)", "starting_structure": "a calculated one from the Alexandria database"}, "values": {"electron_mass_mₑ": 0.8, "electron_masses_by_direction_mₑ": {"at 3° from the normal to the bc plane": 0.44, "along b": 1.3, "at 3° from c": 1.4}, "electron_density_of_states_mass_mₑ": 0.96, "effective_density_of_conduction_states_at_300_K_per_cm3": 2.4e+19, "distance_to_the_next_conduction_band_of_its_spin_eV": 0.13, "hole_mass_mₑ": 4.3, "hole_masses_by_direction_mₑ": {"at 4° from the normal to the bc plane": 2.6, "along b": 6.4, "at 4° from c": 6.4}, "hole_density_of_states_mass_mₑ": 6.2, "effective_density_of_valence_states_at_300_K_per_cm3": 3.9e+20, "distance_to_the_next_valence_band_of_its_spin_eV": 0.17}, "ground_state": {"method": "r²SCAN+U", "program": "dft", "energy_above_hull_meV_per_atom": 15, "magnetic_order": "antiferromagnetic"}, "notes_on_the_results": {"notes": ["The magnetic cell is twice as large as the crystal's primitive cell. That folds the bands, so the next band can be the same one, brought from another wavevector.", "The remaining notes are on the crystal's structure and ground state.", "The crystal lies 15 meV per atom above another structure of this formula, one from the Materials Project in space group P2_1/c."], "on_the_method": {"known_error": "We have no test on magnets or on bands as narrow as its holes', whose masses depend strongly on the functional and the U, and whose real carriers often hop as small polarons."}}, "run_times": {"this_property": ["r²SCAN+U single point with band energies, 5 runs (20 atoms, 192 k-points, spin-polarised): from 38 s (bands at 300 k-points) to 47 s (bands at 320 k-points) on 16 vCPUs (AMD EPYC), summing to 3.5 min.", "BoltzTraP2, band interpolation and Boltzmann transport (20 atoms, 12 bands, 638 irreducible k-points): 8 s on 4 vCPUs (AMD EPYC).", "Together these used 56 vCPU-minutes."]}}